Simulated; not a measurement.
{"formula": "Mn2GaCr3Se8", "space_group": "R-3m", "property": "band gap", "method": {"name": "HSE06, without phonons or spin–orbit coupling", "program": "dft", "known_error": "In our tests on 44 magnetic insulators of 3d metals, HSE06 missed the measured gap, mostly an edge of absorption, by 0.7 eV on average, and was usually too wide."}, "notes": ["Whether the gap is direct is judged in the zone of the magnetic cell, which is twice as large as the crystal's primitive cell and folds its bands.", "HSE06 can open a false gap in a magnetic chalcogenide, pnictide or intermetallic compound of V, Cr, Fe, Co or Ni that is really a metal, or make a real gap far too wide: in one of our tests three times the measured one.", "The remaining notes are on the crystal's structure and ground state.", "r²SCAN can choose the wrong magnetic order, or give one to a crystal that really has none."], "structure": {"cell": {"a": 7.552, "c": 18.51}, "sites": [["Mn", "6c", 0, 0, 0.3757], ["Ga", "3a", 0, 0, 0], ["Cr", "9d", 0.5, 0, 0.5], ["Se", "6c", 0, 0, 0.2387], ["Se", "18h", 0.1536, 0.8464, 0.0881]], "relaxed_in": "r²SCAN", "starting_structure": "a calculated one, made by putting other elements into a structure from the Materials Project or the Crystallography Open Database and relaxing it with the learned potential PET-OMat"}, "values": {"band_gap_eV": 1.06, "gap_type": "direct", "least_direct_gap_eV": 1.06}, "ground_state": {"method": "r²SCAN", "program": "dft", "energy_above_hull_meV_per_atom": 32, "band_gap_eV": 0.63, "magnetic_order": "antiferromagnetic"}, "run_times": {"this_property": ["HSE06 single point with band energies (28 atoms, 16 k-points, bands at 3 k-points, spin-polarised): 46 s on 32 vCPUs (AMD EPYC).", "PBEsol+U single point, 6 runs (28 atoms, 4 k-points, spin-polarised): 11 to 31 s each on 4 vCPUs, summing to 1.7 min.", "PBEsol+U search for the lowest filling of the orbitals (28 atoms, 4 k-points, spin-polarised, light settings): 7 s on 4 vCPUs (AMD EPYC 9R05).", "HSE06 single point with band energies (28 atoms, 16 k-points, bands at 3 k-points, spin-polarised): 4.4 min on 32 vCPUs (AMD EPYC).", "Together these used 2.9 vCPU-hours."]}}